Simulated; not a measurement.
{"material": "amorphous Lu₀.₆Hf₀.₄O₁.₂₄N₀.₃₁ on Ge₇Sn", "family": "amorphous insulators on silicon, germanium and other cubic channels", "design": {"channel": "Ge7Sn", "host": "Lu", "guest": "Hf", "share": 0.4, "nitrogen": 0.2}, "what": "one cell of amorphous Lu₀.₆Hf₀.₄O₁.₂₄N₀.₃₁", "formula": "Hf16Lu24N12O50", "method": "Quenched from the melt with the learned potential PET-MAD, which also gave the vibrations, and relaxed with its cell in r²SCAN (our DFT code). The gap with vibrations is from one snapshot, so its difference from the gap at rest is noisy. A gap is at Γ. It passes over one filled level for every 20 anions, and up to as many empty ones that are spread over fewer than ten atoms. The optical permittivity is from r²SCAN in VASP.", "check_against_measurements": {"summary": "This method failed its check, against internal photoemission from one group on 12 channels and photoemission from seven groups on silicon. Between channels, a change in the insulator's conduction edge over the channel's valence edge was 0.68 eV off (root mean square), where 0.5 was allowed and predicting no change gives 0.70. A change of insulator was 0.69 eV off for electrons, against 0.64, and 0.87 for holes, against 0.92. Without silica, both were about twice as far off as predicting no change. Against internal photoemission, the conduction edges of insulators other than silica lay 0.5 eV too low on silicon, on average, and 0.5 eV too high on germanium. Barriers for holes were 0.7 eV too high on average, and Al₂O₃'s and HfO₂'s on silicon 0.9 to 2.3 eV too high. Nine of the alloy channels weren't compared, SiGe among them. The channel's gap, which the barrier for electrons subtracts, is unchecked, as are the density, the permittivity and the bonds.", "properties": {}}, "caveats": ["By our own rule, a cell is partly crystallised if its cations' strongest Bragg peak is over half a perfect crystal's. Glassy ones have 0.15 to 0.4 of it, and some lie between.", "The hybrid's gaps of these glasses can miss those of real films by about 2 eV either way. Silica's is 9.9 eV against a measured 8.9 (Afanas'ev and Stesmans, 2000)."], "quench_ps": 14.4, "partly_crystallised": true, "density_g_cm3": 9.574, "optical_permittivity_zz": 4.333, "gap_ev": {"r2scan": 3.578, "hse06": 4.419, "dielectric_dependent_pbe0": 4.99, "dielectric_dependent_pbe0_with_vibrations": 4.781}, "cations": {"Hf": {"anions_around": 5.812, "median_bond_angstrom": 2.101}, "Lu": {"anions_around": 6.375, "median_bond_angstrom": 2.253}}, "largest_force_left_ev_angstrom": 0.033, "structure_from_learned_potential": {"lattice_angstrom": [[11.135, 0.0, 0.0], [0.0, 11.135, 0.0], [0.0, 0.0, 11.135]], "sites_fractional": [["Lu", 0.0445, 0.1161, 0.6014], ["O", 0.4898, 0.236, 0.9299], ["Lu", 0.3846, 0.4419, 0.3322], ["N", 0.757, 0.7453, 0.9636], ["Lu", 0.3139, 0.0437, 0.7895], ["O", 0.151, 0.795, 0.2822], ["N", 0.6469, 0.8685, 0.5188], ["O", 0.1605, 0.9722, 0.6762], ["O", 0.379, 0.6297, 0.2839], ["Lu", 0.9127, 0.6363, 0.0181], ["Hf", 0.3631, 0.7031, 0.6394], ["Hf", 0.8103, 0.0927, 0.16], ["O", 0.6475, 0.4541, 0.1108], ["O", 0.2247, 0.1692, 0.9249], ["Hf", 0.3028, 0.5349, 0.9451], ["O", 0.2657, 0.195, 0.6729], ["O", 0.4366, 0.0618, 0.1145], ["Hf", 0.6509, 0.3424, 0.2586], ["Lu", 0.0489, 0.373, 0.0904], ["O", 0.7216, 0.9877, 0.0215], ["O", 0.2923, 0.6916, 0.0588], ["O", 0.012, 0.5434, 0.1612], ["Lu", 0.5352, 0.3915, 0.8224], ["Lu", 0.0757, 0.076, 0.0256], ["Lu", 0.5239, 0.0936, 0.2888], ["O", 0.3626, 0.4511, 0.097], ["Hf", 0.4108, 0.2391, 0.5768], ["Lu", 0.0984, 0.602, 0.7635], ["O", 0.8507, 0.1147, 0.562], ["N", 0.1393, 0.4588, 0.9341], ["O", 0.696, 0.0315, 0.7818], ["O", 0.1921, 0.4373, 0.3038], ["N", 0.1477, 0.0284, 0.4269], ["O", 0.5709, 0.4528, 0.3738], ["Lu", 0.3173, 0.8751, 0.1701], ["Hf", 0.5723, 0.917, 0.6872], ["O", 0.8488, 0.6995, 0.1932], ["Hf", 0.8025, 0.914, 0.8755], ["Lu", 0.1011, 0.756, 0.4887], ["Lu", 0.7605, 0.3324, 0.0096], ["Lu", 0.1805, 0.3094, 0.8079], ["O", 0.0017, 0.4818, 0.6604], ["Hf", 0.6517, 0.6665, 0.836], ["N", 0.9706, 0.9817, 0.8702], ["O", 0.9222, 0.2183, 0.0604], ["Lu", 0.1257, 0.4513, 0.4956], ["Lu", 0.1854, 0.6147, 0.2232], ["Hf", 0.8794, 0.5735, 0.314], ["Lu", 0.7752, 0.9909, 0.4303], ["O", 0.1693, 0.2397, 0.1576], ["N", 0.8307, 0.3918, 0.2976], ["O", 0.8841, 0.4603, 0.9288], ["O", 0.4172, 0.9177, 0.3316], ["O", 0.7969, 0.3475, 0.5839], ["N", 0.6655, 0.2008, 0.1251], ["O", 0.4523, 0.2777, 0.2476], ["O", 0.7094, 0.5273, 0.7395], ["O", 0.2952, 0.7822, 0.4842], ["N", 0.5457, 0.3385, 0.6393], ["N", 0.4737, 0.9681, 0.8702], ["O", 0.5165, 0.0932, 0.6314], ["O", 0.4982, 0.8009, 0.067], ["Lu", 0.8219, 0.7602, 0.5664], ["Hf", 0.0398, 0.9448, 0.294], ["O", 0.1769, 0.9974, 0.1646], ["Lu", 0.6424, 0.4867, 0.5487], ["O", 0.784, 0.6052, 0.4677], ["O", 0.2379, 0.905, 0.9083], ["Lu", 0.1958, 0.2166, 0.3519], ["Lu", 0.5142, 0.7505, 0.3987], ["O", 0.9427, 0.9653, 0.1342], ["O", 0.6907, 0.9773, 0.2562], ["O", 0.2081, 0.6025, 0.5988], ["O", 0.3837, 0.9033, 0.6438], ["O", 0.999, 0.2546, 0.7516], ["O", 0.3462, 0.4173, 0.8104], ["O", 0.4874, 0.6193, 0.5443], ["O", 0.6142, 0.6961, 0.2552], ["O", 0.2815, 0.6775, 0.8117], ["O", 0.6764, 0.1943, 0.3888], ["Hf", 0.3101, 0.9662, 0.4808], ["Lu", 0.6875, 0.1896, 0.6612], ["O", 0.7421, 0.8054, 0.7363], ["N", 0.9295, 0.862, 0.4287], ["O", 0.0386, 0.5981, 0.4007], ["N", 0.0475, 0.2712, 0.4697], ["Hf", 0.0865, 0.8669, 0.8078], ["O", 0.5112, 0.5729, 0.9262], ["Hf", 0.561, 0.0797, 0.9832], ["Hf", 0.8705, 0.2626, 0.4294], ["Lu", 0.7036, 0.8155, 0.1428], ["Hf", 0.4021, 0.8033, 0.911], ["N", 0.507, 0.751, 0.7635], ["O", 0.0347, 0.718, 0.9032], ["O", 0.0138, 0.7571, 0.665], ["O", 0.304, 0.3549, 0.4834], ["Hf", 0.8768, 0.3895, 0.7486], ["O", 0.3799, 0.1314, 0.4266], ["O", 0.9048, 0.109, 0.3174], ["Lu", 0.3508, 0.2513, 0.0781], ["Lu", 0.5064, 0.6028, 0.1277], ["O", 0.7259, 0.2924, 0.8272]]}, "structure_after_r2scan": {"lattice_angstrom": [[10.824, 0.357, 0.001], [0.357, 11.268, -0.161], [0.001, -0.161, 11.424]], "sites_fractional": [["Lu", 0.0387, 0.1199, 0.6063], ["O", 0.4776, 0.2476, 0.9105], ["Lu", 0.3609, 0.4593, 0.3021], ["N", 0.7857, 0.7479, 0.9573], ["Lu", 0.3208, 0.066, 0.7872], ["O", 0.1372, 0.7855, 0.324], ["N", 0.6431, 0.8683, 0.5162], ["O", 0.1519, 0.9931, 0.7041], ["O", 0.4071, 0.6419, 0.2662], ["Lu", 0.9425, 0.618, 0.0032], ["Hf", 0.3898, 0.7175, 0.6243], ["Hf", 0.8188, 0.0947, 0.1561], ["O", 0.6575, 0.4584, 0.1385], ["O", 0.2231, 0.1731, 0.9273], ["Hf", 0.232, 0.5438, 0.0013], ["O", 0.2798, 0.2302, 0.6872], ["O", 0.4531, 0.0842, 0.0891], ["Hf", 0.6301, 0.3176, 0.2602], ["Lu", 0.0455, 0.3454, 0.158], ["O", 0.7298, 0.9881, 0.0245], ["O", 0.171, 0.6519, 0.1329], ["O", 0.8951, 0.4706, 0.1186], ["Lu", 0.4941, 0.4098, 0.8221], ["Lu", 0.1123, 0.0543, 0.0335], ["Lu", 0.5112, 0.0741, 0.2663], ["O", 0.3764, 0.4592, 0.0916], ["Hf", 0.4156, 0.2513, 0.5723], ["Lu", 0.151, 0.6009, 0.7409], ["O", 0.8407, 0.1167, 0.5625], ["N", 0.1224, 0.4139, 0.0015], ["O", 0.7052, 0.0479, 0.7963], ["O", 0.1454, 0.4531, 0.2985], ["N", 0.1638, 0.0235, 0.4446], ["O", 0.5473, 0.4511, 0.362], ["Lu", 0.2901, 0.798, 0.2007], ["Hf", 0.5896, 0.9218, 0.6885], ["O", 0.8897, 0.6794, 0.1936], ["Hf", 0.8143, 0.9126, 0.8776], ["Lu", 0.1119, 0.7738, 0.5125], ["Lu", 0.7785, 0.353, 0.0089], ["Lu", 0.1537, 0.3198, 0.8249], ["O", 0.0503, 0.4564, 0.6875], ["Hf", 0.6979, 0.6581, 0.8191], ["N", 0.984, 0.9569, 0.9066], ["O", 0.9401, 0.2008, 0.0756], ["Lu", 0.1203, 0.4496, 0.4997], ["Lu", 0.056, 0.6296, 0.2787], ["Hf", 0.771, 0.5509, 0.2493], ["Lu", 0.761, 0.9927, 0.4343], ["O", 0.1905, 0.2089, 0.1789], ["N", 0.8015, 0.386, 0.3268], ["O", 0.8532, 0.508, 0.8813], ["O", 0.4267, 0.9071, 0.3144], ["O", 0.7921, 0.3451, 0.5832], ["N", 0.6775, 0.2147, 0.1042], ["O", 0.4414, 0.2779, 0.2405], ["O", 0.7685, 0.5704, 0.6687], ["O", 0.318, 0.7873, 0.4768], ["N", 0.5357, 0.361, 0.6405], ["N", 0.4889, 0.9752, 0.8633], ["O", 0.5258, 0.1083, 0.6371], ["O", 0.4008, 0.7424, 0.0394], ["Lu", 0.8234, 0.736, 0.5491], ["Hf", 0.0362, 0.9487, 0.3146], ["O", 0.1737, 0.9596, 0.1813], ["Lu", 0.6472, 0.4808, 0.5224], ["O", 0.7342, 0.6275, 0.414], ["O", 0.2464, 0.9305, 0.9184], ["Lu", 0.2093, 0.1998, 0.3663], ["Lu", 0.5483, 0.7358, 0.3809], ["O", 0.9272, 0.9353, 0.1632], ["O", 0.6901, 0.9769, 0.2532], ["O", 0.2446, 0.604, 0.5802], ["O", 0.3956, 0.9175, 0.6417], ["O", 0.9865, 0.2524, 0.7526], ["O", 0.2948, 0.4777, 0.8327], ["O", 0.5151, 0.6281, 0.5311], ["O", 0.6413, 0.6962, 0.2064], ["O", 0.2817, 0.745, 0.7757], ["O", 0.6652, 0.1838, 0.3735], ["Hf", 0.3413, 0.9622, 0.4728], ["Lu", 0.6923, 0.2016, 0.6798], ["O", 0.7622, 0.8173, 0.7287], ["N", 0.9287, 0.8719, 0.4448], ["O", 0.0126, 0.6175, 0.4644], ["N", 0.0455, 0.2706, 0.4715], ["Hf", 0.1116, 0.8644, 0.813], ["O", 0.5836, 0.5512, 0.9115], ["Hf", 0.5784, 0.0978, 0.9621], ["Hf", 0.8646, 0.2562, 0.4321], ["Lu", 0.7647, 0.8267, 0.1422], ["Hf", 0.4083, 0.82, 0.8874], ["N", 0.5334, 0.7475, 0.7593], ["O", 0.1033, 0.6706, 0.9113], ["O", 0.0335, 0.7583, 0.6855], ["O", 0.3013, 0.3533, 0.4593], ["Hf", 0.8739, 0.4088, 0.7309], ["O", 0.3966, 0.1268, 0.4263], ["O", 0.9089, 0.1074, 0.3183], ["Lu", 0.3466, 0.2562, 0.0694], ["Lu", 0.5174, 0.5957, 0.0975], ["O", 0.7315, 0.3204, 0.8249]]}, "run_times": ["r²SCAN and HSE06 on the channel's crystal in our DFT code (8 atoms): 55 s on 16 vCPUs (Intel Xeon).", "melt, quench and vibrations of the glass with PET-MAD, 6 runs (102 atoms): 1,607 to 2,399 s each on 4 vCPUs (AMD EPYC).", "r²SCAN relaxation of the glass in our DFT code, 6 runs (102 atoms): 269 to 1,054 s each on 16 vCPUs (AMD EPYC).", "levels of the glass in our DFT code, once with HSE06 and twice with dielectric-dependent PBE0, 6 runs (102 atoms): 591 to 1,248 s each on 16 vCPUs (AMD EPYC, Intel Xeon).", "melt and quench of the insulator on the channel with PET-MAD, 10 runs (235 atoms): 944 to 1,644 s each on 16 vCPUs (AMD EPYC).", "r²SCAN relaxation of the stack in our DFT code, 10 runs (235 atoms): 434 to 1,047 s each on 16 vCPUs (AMD EPYC, Intel Xeon)."]}